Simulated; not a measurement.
{"formula": "AgZnSb", "space_group": "C2/m", "property": "orbital make-up of the electronic states", "method": {"name": "r²SCAN, with Löwdin's projections of the states", "program": "our DFT code", "known_error": "In our tests on 61 crystals, our DFT code and VASP agreed within 0.05 eV on a centre and 1 point on a share nine times in ten, but another choice of orbitals often changes a share by 10 to 60% of itself, and typically moves a centre by 0.1 eV, or by 0.3 for an early metal's d and 0.7 for a metal's p."}, "notes": ["Our DFT code projects the states on free atoms' orbitals, made orthogonal by Löwdin's method, and our own script averages over energy, so counts and shares are approximate.", "A shell's centre is the mean energy of the middle 80% of its filled states, over all its element's atoms, and its marks are the means around their 10% and 90% points. Its count includes its share of the bonds, so a formally empty shell has one too.", "In our tests against measurement (in arXiv:1505.05245 and arXiv:2007.11150), r²SCAN put the d states of Zn and Cd 1.6 to 3.2 eV too high.", "Energies are from the Fermi level, and states are counted down to −12 eV, or −17 for Zn 3d, Sb 5s and Sb 5p. A shell may have gaps between its marks, so its centre is a mean and needn't be a level. Weight in a distant band can pull a mark far out, and the centre too.", "Densities of states are of both spins, and are converged to about 5%, except beside narrow peaks and in dips. Those at the Fermi level are averaged over about 0.1 eV, so beside a steep edge they take in its tail.", "The rest of the states lies in shells that aren't named, such as most elements' outer s, or in no orbital, as between the atoms. Most metals' empty p shells aren't projected on, so their neighbours' counts and shares take in part of that weight.", "These states are calculated without spin–orbit coupling, which would split Sb 5p."], "structure": {"cell": {"a": 7.904, "b": 4.801, "c": 7.437, "beta": 105.93}, "sites": [["Ag", "4i", 0.1963, 0, 0.062], ["Zn", "4i", 0.0626, 0, 0.3561], ["Sb", "4i", 0.2948, 0, 0.7188]], "relaxed_in": "r²SCAN", "starting_structure": "a calculated one from the Alexandria database"}, "values": {"filled_shells": {"Ag 4d": {"electrons_per_atom": 9.9, "centre_eV": -5.02, "lower_mark_eV": -6.0, "upper_mark_eV": -3.8}, "Zn 3d": {"electrons_per_atom": 10.0, "centre_eV": -7.81, "lower_mark_eV": -8.1, "upper_mark_eV": -7.5}, "Sb 5s": {"electrons_per_atom": 1.8, "centre_eV": -9.61, "lower_mark_eV": -10.9, "upper_mark_eV": -4.1}, "Sb 5p": {"electrons_per_atom": 4.2, "centre_eV": -3.02, "lower_mark_eV": -6.4, "upper_mark_eV": -0.9}}, "states_at_the_fermi_level_per_eV_per_atom": 0.11, "mean_states_per_eV_per_atom_in_ranges_from_the_fermi_level": {"−1.5 to 0 eV": 0.31, "−0.3 to 0 eV": 0.13, "0 to 0.3 eV": 0.06, "0 to 1.5 eV": 0.24}, "shares_at_the_fermi_level_percent": {"Sb 5p": 62, "Ag 4d": 6, "Sb 5s": 3, "Zn 3d": 1, "the rest": 28}, "states_at_the_fermi_level_per_eV_per_atom_of_its_element": {"Ag 4d": 0.02, "Zn 3d": 0.004, "Sb 5s": 0.009, "Sb 5p": 0.2}}, "ground_state": {"method": "r²SCAN", "program": "our DFT code", "energy_above_hull_meV_per_atom": 78, "magnetic_order": "none"}, "notes_on_the_results": {"notes": ["Within 1.5 eV of the Fermi level the density of states, per eV and atom and averaged over about 0.1 eV, is highest (0.53) at the lower end of that range. Within 1.5 eV of the Fermi level it is lowest (0.048) at +0.20 eV."]}, "run_times": {"this_property": ["Our DFT code, r²SCAN single point with density of states (6 atoms, 405 k-points, 2,304-point k-mesh for the density of states): 24 s on 16 vCPUs (Intel Xeon)."]}}